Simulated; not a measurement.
{"material": "TaFeP", "space_group": "Pnma (62)", "method": "Plane-wave PAW DFT in our DFT code, on a perfect, fully ordered crystal, which may really be disordered, or stable only at another pressure or temperature. The main method, r²SCAN, relaxed it at 0 K within its space group, and searched its primitive cell for a lower electronic or magnetic state. Its Fermi surface is in r²SCAN, PBEsol, LAK (the meta-GGA of Lebeda, Aschebrock and Kümmel), HSE06 and r²SCAN with spin–orbit coupling, all from that structure and any moments, with no further search. Spin–orbit coupling is left out unless it's named. The interpolated bands were cut into sheets at a row of energies, for a thermal mean at 295 K, and Chambers's formula was summed over the electrons' semiclassical orbits on them, without magnetic breakdown. Except in any section on phonons, the scattering isn't calculated. Every state is assumed to have either the same mean free path λ or the same relaxation time, whose size then cancels from the weak-field Hall coefficient.", "definitions": "The Hall tensor R is that of E = (R B) × J, and is negative for electrons. Its mean is a third of its trace. The Hall density is 1/|eR|, from that mean, and counts the carriers only for a single round pocket. ρλ is the resistivity times an equal path, and its mean is that of the mean conductivity. The Hall mobility is the size of the mean R over the mean resistivity, so in an anisotropic metal it mixes directions. It's left out where the anisotropy is extreme, or puts it above the mobility for every choice of axes. The ballistic conductance is per area of the named plane. x lies along a, y in the plane of a and b, and z at right angles to both.", "tests": "Our tests, as shares of a Hall tensor's largest component (or of 0.5e-10 m³/C, if that is more), for assumed scattering: in the main method, finer meshes and sheets moved about 4,000 metals' tensors at 0 K by a median 0.3%, about one in 100 by over 10%, and the worst by 56%. Our own sum over the triangles stands in for the orbits where the usual sheets failed, where ρλ differs over tenfold between directions, or where the tensors at 0 and 295 K lie very far apart. In PBEsol, VASP with BoltzTraP2 repeated 131 cells of up to 8 atoms within a median 2.5% for equal paths and 5% for equal times, though a tenth were over about 20% off, and the worst 73%. The finer settings moved the mean transverse magnetoresistance at 100 T nm by a median 0.3% of itself and up to 20%, where it's over 0.001%. HSE06's k-mesh is twice as coarse as the others', and neither it nor the phonons' meshes were tested.", "lab_check": "Our Hall coefficients missed their lab check, which was fixed beforehand for equal paths. In 15 nonmagnetic compounds at room temperature, two of them silicides and none an aluminide, the main method's differed from the measured ones by a median 59%, with one sign wrong, and 5 of 14 elements' signs were wrong too. For equal times the compounds' differed by 57%, with no sign wrong. With the phonons' own scattering they differed by 39%, with no sign wrong, in the 14 that gave a value. Most of the measurements are of films or were read off figures, and three doubtful ones were left out. Other studies of three of our worst misses, which we looked for only afterwards, differ from those used by up to tenfold and lie nearer to ours, so these figures may overstate our errors up to twofold.", "series": ["Crystals in Pnma with 4 P, 4 Ta and 4 X in the primitive cell: Hall coefficients"], "doubts": ["Some of these results are doubtful; see the notes after them."], "with_the_phonons'_scattering": "Its phonons weren't calculated, so its stability is unchecked too.", "Hall_coefficient_at_295_K_for_assumed_scattering_1e-10_m3_C": {"r²SCAN": {"equal_mean_free_paths": {"field along a": -5.23, "field along b": 3.85, "field along c": -8.2, "mean": -3.19}, "equal_relaxation_times": {"field along a": -8.52, "field along b": 1.15, "field along c": -12.6, "mean": -6.64}}, "PBEsol": {"equal_mean_free_paths": {"field along a": -4.46, "field along b": 1.89, "field along c": -8.43, "mean": -3.67}, "equal_relaxation_times": {"field along a": -8.77, "field along b": -0.51, "field along c": -15.2, "mean": -8.17}}, "LAK": {"equal_mean_free_paths": {"field along a": -5.94, "field along b": 6.47, "field along c": -7.64, "mean": -2.37}, "equal_relaxation_times": {"field along a": -8.65, "field along b": 3.27, "field along c": -10.3, "mean": -5.24}}, "HSE06": {"equal_mean_free_paths": {"field along a": -6.9, "field along b": 8.61, "field along c": -7.09, "mean": -1.79}, "equal_relaxation_times": {"field along a": -8.47, "field along b": 5.38, "field along c": -5.67, "mean": -2.92}}, "r²SCAN with spin–orbit coupling": {"equal_mean_free_paths": {"field along a": -5.31, "field along b": 6.46, "field along c": -10.4, "mean": -3.09}, "equal_relaxation_times": {"field along a": -7.89, "field along b": 2.01, "field along c": -14.8, "mean": -6.88}}}, "its_mean_for_equal_paths": {"sign": "All 5 methods with a value have it negative, though they share that assumption.", "range_across_methods_1e-10_m3_C": 1.88, "as_percent_of_their_mean_size": 67.0}, "from_that_mean": {"r²SCAN": {"sign": "as of electrons", "Hall_density_1e22_per_cm3": 1.95, "Hall_density_per_atom": 0.243, "Hall_mobility_for_each_nm_of_path_cm2_V_s": 0.834}, "PBEsol": {"sign": "as of electrons", "Hall_density_1e22_per_cm3": 1.7, "Hall_density_per_atom": 0.212, "Hall_mobility_for_each_nm_of_path_cm2_V_s": 0.955}, "LAK": {"sign": "as of electrons", "Hall_density_1e22_per_cm3": 2.63, "Hall_density_per_atom": 0.327, "Hall_mobility_for_each_nm_of_path_cm2_V_s": 0.629}, "HSE06": {"sign": "as of electrons", "Hall_density_1e22_per_cm3": 3.48, "Hall_density_per_atom": 0.432, "Hall_mobility_for_each_nm_of_path_cm2_V_s": 0.474}, "r²SCAN with spin–orbit coupling": {"sign": "as of electrons", "Hall_density_1e22_per_cm3": 2.02, "Hall_density_per_atom": 0.251, "Hall_mobility_for_each_nm_of_path_cm2_V_s": 0.771}}, "by_band_in_r²SCAN_for_equal_paths": {"about": "The bands near the Fermi level, upwards in energy, but for those with next to no part. Two that a screw axis sticks together on a face of the zone count as one.", "bands": [{"percent_of_the_conductivity": 45.2, "part_of_the_mean_Hall_coefficient_1e-10_m3_C": 9.54}, {"percent_of_the_conductivity": 54.8, "part_of_the_mean_Hall_coefficient_1e-10_m3_C": -12.7}]}, "magnetoresistance": {"about": "The rise of the resistivity in a field, in % and to no finer than 0.001, for equal paths. It depends only on the field times the path. A mean is over fields and currents along x, y and z. These values have no lab check.", "transverse_mean": {"r²SCAN": {"100 T nm": 1.4, "1000 T nm": 54.0}, "PBEsol": {"100 T nm": 1.6, "1000 T nm": 57.0}, "LAK": {"100 T nm": 1.3, "1000 T nm": 50.0}, "HSE06": {"100 T nm": 1.1, "1000 T nm": 46.0}, "r²SCAN with spin–orbit coupling": {"100 T nm": 1.5, "1000 T nm": 57.0}}, "longitudinal_mean": {"r²SCAN": {"100 T nm": 0.65, "1000 T nm": 14.0}, "PBEsol": {"100 T nm": 0.76, "1000 T nm": 15.0}, "LAK": {"100 T nm": 0.56, "1000 T nm": 13.0}, "HSE06": {"100 T nm": 0.4, "1000 T nm": 9.9}, "r²SCAN with spin–orbit coupling": {"100 T nm": 0.46, "1000 T nm": 11.0}}, "in_r²SCAN_at_100_T_nm": {"field along x": {"current along x": 0.9, "current along y": 1.5, "current along z": 1.6}, "field along y": {"current along x": 1.3, "current along y": 0.41, "current along z": 0.81}, "field along z": {"current along x": 2.0, "current along y": 1.5, "current along z": 0.64}}}, "Fermi_surface": {"r²SCAN": {"rho_lambda_1e-16_ohm_m2": {"along a": 48.3, "along b": 30.8, "along c": 39.6, "mean": 38.3}, "mean_speed_1e5_m_s": 2.75, "ballistic_conductance_1e15_S_m2": {"(001)": 0.186, "(100)": 0.173, "(010)": 0.226, "(110)": 0.21, "(101)": 0.183, "(011)": 0.221, "(111)": 0.208}}, "PBEsol": {"rho_lambda_1e-16_ohm_m2": {"along a": 45.9, "along b": 31.4, "along c": 40.9, "mean": 38.4}, "mean_speed_1e5_m_s": 2.58, "ballistic_conductance_1e15_S_m2": {"(001)": 0.183, "(100)": 0.179, "(010)": 0.223, "(110)": 0.209, "(101)": 0.183, "(011)": 0.219, "(111)": 0.206}}, "LAK": {"rho_lambda_1e-16_ohm_m2": {"along a": 50.2, "along b": 29.8, "along c": 38.3, "mean": 37.7}, "mean_speed_1e5_m_s": 2.84, "ballistic_conductance_1e15_S_m2": {"(001)": 0.19, "(100)": 0.168, "(010)": 0.233, "(110)": 0.214, "(101)": 0.185, "(011)": 0.227, "(111)": 0.212}}, "HSE06": {"rho_lambda_1e-16_ohm_m2": {"along a": 52.7, "along b": 29.9, "along c": 37.3, "mean": 37.9}, "mean_speed_1e5_m_s": 3.66, "ballistic_conductance_1e15_S_m2": {"(001)": 0.193, "(100)": 0.162, "(010)": 0.232, "(110)": 0.212, "(101)": 0.184, "(011)": 0.226, "(111)": 0.211}}, "r²SCAN with spin–orbit coupling": {"rho_lambda_1e-16_ohm_m2": {"along a": 50.2, "along b": 32.1, "along c": 42.0, "mean": 40.0}, "mean_speed_1e5_m_s": 2.6, "ballistic_conductance_1e15_S_m2": {"(001)": 0.175, "(100)": 0.166, "(010)": 0.217, "(110)": 0.201, "(101)": 0.175, "(011)": 0.211, "(111)": 0.199}}}, "at_0_K": {"Hall_coefficient_1e-10_m3_C": {"r²SCAN": {"equal_mean_free_paths": {"field along a": -5.72, "field along b": 4.37, "field along c": -8.24, "mean": -3.2}, "equal_relaxation_times": {"field along a": -8.82, "field along b": 1.16, "field along c": -13.1, "mean": -6.93}}, "r²SCAN with spin–orbit coupling": {"equal_mean_free_paths": {"field along a": -5.93, "field along b": 7.07, "field along c": -10.6, "mean": -3.17}, "equal_relaxation_times": {"field along a": -8.45, "field along b": 2.24, "field along c": -15.8, "mean": -7.34}}}, "largest_change_of_a_component_with_finer_meshes_and_sheets_in_r²SCAN": {"equal_mean_free_paths": {"1e-10_m3_C": 0.004, "percent_of_the_largest_component": 0.1}, "equal_relaxation_times": {"1e-10_m3_C": 0.02, "percent_of_the_largest_component": 0.2}}}, "copper_calculated_likewise": {"Hall_coefficient_at_295_K_1e-10_m3_C": {"with_the_phonons'_scattering": {"r²SCAN": -0.399, "PBEsol": -0.389, "RPBE": -0.477}, "equal_mean_free_paths": {"r²SCAN": -0.357, "PBEsol": -0.358, "LAK": -0.35, "HSE06": -0.375}, "equal_relaxation_times": {"r²SCAN": -0.452, "PBEsol": -0.453, "LAK": -0.444, "HSE06": -0.472}}, "transverse_magnetoresistance_at_100_T_nm_percent": {"r²SCAN": 0.027, "PBEsol": 0.027, "LAK": 0.027, "HSE06": 0.028}}, "structure_in_r²SCAN": {"conventional_cell": {"lengths_A": [6.0806, 3.5676, 6.8772], "angles_deg": [90.0, 90.0, 90.0]}, "primitive_vectors_A": [[6.0806, 0.0, 0.0], [0.0, 3.5676, 0.0], [0.0, 0.0, 6.8772]], "fractional_sites": [["Ta", 0.0207, 0.25, 0.1769], ["Ta", 0.4793, 0.75, 0.6769], ["Ta", 0.9793, 0.75, 0.8231], ["Ta", 0.5207, 0.25, 0.3231], ["Fe", 0.1411, 0.25, 0.5636], ["Fe", 0.3589, 0.75, 0.0636], ["Fe", 0.8589, 0.75, 0.4364], ["Fe", 0.6411, 0.25, 0.9364], ["P", 0.278, 0.25, 0.8816], ["P", 0.222, 0.75, 0.3816], ["P", 0.722, 0.75, 0.1184], ["P", 0.778, 0.25, 0.6184]]}, "notes_on_the_results": {"doubts": ["In r²SCAN its bands' parts of the mean Hall coefficient for equal paths nearly cancel, so unequal scattering could change even its sign."]}, "run_times": ["r²SCAN relaxation of the crystal, with a search for lower electronic states, in our DFT code (12 atoms): 406 s on 32 vCPUs (AMD EPYC 9755).", "r²SCAN Fermi sheets at 295 K, with their orbits in a magnetic field, in our DFT code (12 atoms): 77 s on 16 vCPUs (AMD EPYC).", "r²SCAN Fermi sheets at 0 K, with their orbits in a magnetic field, in our DFT code, 2 runs (12 atoms): 29 to 73 s each on 16 vCPUs (AMD EPYC).", "PBEsol Fermi sheets at 295 K, with their orbits in a magnetic field, in our DFT code (12 atoms): 66 s on 16 vCPUs (Intel Xeon).", "LAK Fermi sheets at 295 K, with their orbits in a magnetic field, in our DFT code (12 atoms): 173 s on 16 vCPUs (Intel Xeon).", "HSE06 Fermi sheets at 295 K, with their orbits in a magnetic field, in our DFT code (12 atoms): 125 s on 16 vCPUs (AMD EPYC).", "r²SCAN with spin–orbit coupling Fermi sheets at 295 K, with their orbits in a magnetic field, in our DFT code (12 atoms): 405 s on 16 vCPUs (Intel Xeon).", "r²SCAN with spin–orbit coupling Fermi sheets at 0 K, with their orbits in a magnetic field, in our DFT code (12 atoms): 542 s on 16 vCPUs (Intel Xeon)."]}